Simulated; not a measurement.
{"material": "amorphous Ta₆₃Si₂₄Ti₁₃ oxide", "nominal_atomic_percent": {"O": 69.83, "Si": 7.24, "Ta": 19.0, "Ti": 3.92}, "how_its_cells_were_made": "The learned potential PET-MAD-S 1.6 cooled 6 melts of about 98 atoms (starting temperature 3700 to 4400 K) at 81 to 98 K/ps, with its pressure corrected to DFT's, to 45% of their starting temperature, and then to 300 K in a few ps. VASP, in r²SCAN+rVV10 without spin, then relaxed each glass's atoms and volume at 0 K. Springs kept the hot anions from pairing. So fast a quench leaves more disorder than a real glass has, and the composition may really crystallise or unmix.", "cell": "Number 1 of 6. One cell's values scatter about the glass's.", "atoms_in_the_cell": {"O": 67, "Si": 7, "Ta": 18, "Ti": 4}, "structure": {"method": "A learned potential's quench, last relaxed in r²SCAN+rVV10 by our DFT code.", "cubic_cell_side_angstrom": 11.272, "positions_angstrom": {"O": [[6.81, 4.07, 3.64], [7.74, 4.55, 11.17], [1.34, 8.82, 0.56], [4.08, 7.54, 6.7], [9.28, 8.07, 8.85], [9.86, 6.27, 10.67], [5.15, 11.27, 8.76], [7.82, 4.22, 8.55], [8.04, 10.55, 9.35], [0.58, 1.77, 9.47], [2.45, 0.0, 8.7], [5.59, 11.07, 2.97], [11.12, 10.49, 9.12], [10.5, 4.65, 8.79], [6.54, 8.68, 2.48], [1.2, 1.42, 4.54], [8.8, 10.93, 6.93], [3.34, 5.01, 7.47], [0.9, 6.54, 7.46], [10.94, 6.49, 1.74], [8.17, 4.25, 5.71], [5.2, 10.55, 0.05], [0.25, 1.79, 2.17], [8.8, 1.95, 2.55], [9.91, 2.57, 7.19], [7.83, 6.53, 4.49], [5.33, 1.82, 0.8], [2.48, 6.79, 3.72], [2.01, 4.68, 9.97], [3.28, 1.56, 2.39], [5.99, 5.81, 9.52], [5.94, 8.63, 8.6], [4.53, 9.05, 4.25], [0.75, 7.17, 9.77], [9.87, 8.73, 0.33], [9.24, 8.54, 3.12], [0.2, 10.46, 2.18], [2.22, 5.76, 1.11], [9.77, 11.26, 4.16], [5.96, 3.14, 9.87], [9.27, 4.71, 2.72], [8.44, 10.59, 1.69], [6.99, 9.92, 4.79], [3.01, 10.33, 1.78], [1.82, 3.14, 0.83], [10.99, 6.67, 4.38], [5.32, 3.89, 6.0], [4.94, 6.31, 4.51], [10.08, 0.92, 0.3], [9.76, 6.16, 6.95], [3.61, 6.98, 9.28], [1.42, 3.36, 6.58], [4.13, 4.1, 0.18], [10.51, 8.95, 6.75], [10.26, 3.03, 4.72], [3.12, 3.2, 4.56], [7.07, 8.76, 11.05], [1.81, 8.36, 5.56], [8.36, 6.74, 1.57], [3.78, 1.85, 7.36], [0.47, 0.61, 7.06], [1.15, 4.29, 3.22], [3.71, 1.87, 10.01], [1.44, 0.33, 0.2], [10.47, 3.65, 0.28], [6.4, 6.2, 6.86], [7.67, 1.67, 4.98]], "Si": [[0.88, 0.42, 8.62], [5.9, 9.59, 3.62], [1.49, 10.31, 1.19], [4.78, 2.73, 10.88], [2.55, 4.47, 0.21], [6.84, 4.49, 9.81], [3.81, 0.9, 8.7]], "Ta": [[8.12, 8.73, 1.33], [9.34, 5.03, 0.74], [6.28, 10.04, 9.81], [8.5, 3.2, 3.9], [0.35, 1.98, 0.09], [6.36, 5.28, 5.1], [5.23, 6.97, 8.12], [0.25, 7.59, 5.99], [9.19, 4.27, 7.32], [9.55, 9.83, 8.33], [9.95, 0.38, 2.15], [9.27, 6.74, 3.38], [8.27, 11.24, 5.19], [10.5, 6.5, 8.8], [4.48, 0.26, 1.56], [1.85, 2.49, 3.13], [3.54, 3.44, 6.36], [0.19, 2.17, 5.99]], "Ti": [[1.31, 5.96, 2.71], [11.26, 7.67, 0.24], [2.32, 5.96, 8.72], [3.64, 7.64, 4.92]]}}, "density": {"method": "The volume that VASP's r²SCAN+rVV10 gave after the learned potential's quench.", "known_error": "It was 4% from the measured density (root mean square) in 45 oxide glasses and dense films.", "g_per_cm3": 5.47}, "thermal_conductivity": {"method": "Calculated by the harmonic theory of Allen and Feldman, in r²SCAN+rVV10 without spin, by our plane-wave PAW DFT code. That relaxed the cell's atoms again at its volume, to 0.003 eV/Å, and found its force constants by perturbation theory, at 500 eV and Γ. They were interpolated to 4×4×4 wavevectors, with the long-ranged forces of the Born charges. A mode's diffusivity sums its couplings to the others by the heat flux, and we gave that sum's delta function a Gaussian's standard deviation of 1.3 meV, which is four spacings of the lower half of the modes. The modes have Bose–Einstein statistics, and the structure is frozen at every temperature. Anharmonicity, the long free paths of sound waves, any electrons' heat and a film's interfaces are left out.", "known_error": "It usually reads low, and it failed its check on films. For about 55 bulk oxide glasses at room temperature, it gave a median 0.8 of the measured value, and 0.65 to 1.1 for eight in ten. About a quarter of those were measured as diffusivities, which we multiplied by our own heat capacities. For 19 oxide and nitride films the median was 0.8 too, but that range was 0.5 to 1.6, and it predicted the changes between one laboratory's films no better than assuming none. In–Zn and In–Ga–Zn oxides read 0.45 to 0.75, and no oxide of Hf or Zr could be checked. Other temperatures are nearly unchecked, and the cold values can be much lower still, as Si₃N₄'s was at 100 K.", "cautions": ["Some of these results are doubtful; see the notes after them."], "at_300_k_w_per_m_k": 0.603, "along_x_y_and_z_at_300_k_w_per_m_k": [0.613, 0.576, 0.62], "by_temperature_w_per_m_k": {"100 K": 0.323, "150 K": 0.426, "200 K": 0.501, "250 K": 0.559, "300 K": 0.603, "400 K": 0.665, "500 K": 0.704, "600 K": 0.728}, "notes_on_the_results": {"cautions": ["In this cell, some interpolated modes away from Γ are imaginary, and are left out."]}}, "dielectric_response": {"method": "Perturbation theory in r²SCAN+rVV10 by our DFT code, on a shifted 2×2×2 mesh, with the ions' part from the harmonic modes at Γ. One soft mode can dominate that part in a cell.", "known_error": "These weren't themselves checked against measurements. In 356 oxide cells both constants were a median 2% above those of a method in VASP, whose static constant erred by about 25% against measured oxides. That one was 1.6 to 1.8 times too high for five of nine films with much La or Zr, and only 0.4 to 0.6 of the four highest measured constants, those of Nb₂O₅, SrTa₂O₆, LaLuO₃ and a bismuth borate.", "electronic_dielectric_constant": 3.56, "static_dielectric_constant": 13.3, "mean_born_charges_e": {"O": -2.26, "Si": 3.91, "Ta": 5.85, "Ti": 4.65}}, "run_times": ["r²SCAN+rVV10 relaxation, perturbation theory with a field and Allen–Feldman sums in our DFT code (96 atoms): 533 s on 16 vCPUs (AMD EPYC)."]}